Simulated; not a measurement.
{"formula": "C20H8F12N2O8Ru2", "space_group": "P-1", "property": "magnetic ground state among collinear orders", "method": {"name": "r²SCAN+rVV10", "program": "dft", "known_error": "On insulators without a U in our tests, it told rightly whether a magnet has a net moment or is an antiferromagnet in 124 of 135, missed measured ordered moments by 0.4 μB on average, and gave an order to 9 of 22 that really have none. Its competing phases and elements may have used any of our builds. Put on one zero, their energies agreed within 0.13 meV per atom in nine of ten, but about one magnetic run in fifty ended in another state."}, "notes": ["The moments are spins alone, and a site's is that within a sphere whose radius is about 0.4 of its atom's shortest bond. That holds only a third to three quarters of a 4d or 5d ion's spin.", "Without a U, the gap in r²SCAN+rVV10 of a compound with moments on an open d shell can be several times too narrow."], "caution": "Some of these results are doubtful; see the notes after them.", "values": {"magnetic_order": "antiferromagnetic", "kind_of_order_is_decided_in_this_method": true, "net_moment_μB_per_formula_unit": 0.0, "site_moments_μB": {"Ru": [0.73, -0.73]}, "list_of_orders": [{"order": "the ground state's order (spins opposed in all of the Ru–Ru pairs at 7.27 Å, all at 7.56 Å and none at 8.38 Å)", "energy_meV_per_magnetic_atom": -2.8}, {"order": "spins opposed in none of the Ru–Ru pairs at 7.27 Å, all at 7.56 Å and none at 8.38 Å", "energy_meV_per_magnetic_atom": -2.7}, {"order": "spins opposed in none of the Ru–Ru pairs at 7.27 Å, all at 7.56 Å and all at 8.38 Å", "energy_meV_per_magnetic_atom": -2.7}, {"order": "spins opposed in all of the Ru–Ru pairs at 7.27 Å, all at 7.56 Å and all at 8.38 Å", "energy_meV_per_magnetic_atom": -2.7}, {"order": "parallel spins", "energy_meV_per_magnetic_atom": 0}]}, "structure": {"cell": {"a": 8.387, "b": 8.638, "c": 8.975, "alpha": 112.41, "beta": 92.35, "gamma": 91.3}, "sites": [["N", "2i", 0.0143, 0.3852, 0.3388], ["H", "2i", 0.2324, 0.629, 0.8551], ["H", "2i", 0.2958, 0.2559, 0.2846], ["H", "2i", 0.4789, 0.477, 0.7758], ["H", "2i", 0.5118, 0.2929, 0.4893], ["Ru", "2i", 0.0017, 0.1317, 0.1013], ["C", "2i", 0.1167, 0.8746, 0.2032], ["C", "2i", 0.1197, 0.5298, 0.6155], ["C", "2i", 0.1354, 0.4157, 0.451], ["C", "2i", 0.1739, 0.8044, 0.3291], ["C", "2i", 0.2468, 0.5483, 0.731], ["C", "2i", 0.2789, 0.0696, 0.9143], ["C", "2i", 0.2813, 0.3346, 0.4091], ["C", "2i", 0.3831, 0.4628, 0.6864], ["C", "2i", 0.4013, 0.3567, 0.5235], ["C", "2i", 0.4389, 0.1119, 0.8577], ["O", "2i", 0.0937, 0.7724, 0.06], ["O", "2i", 0.094, 0.0286, 0.2578], ["O", "2i", 0.2206, 0.9248, 0.836], ["O", "2i", 0.2211, 0.1836, 0.0304], ["F", "2i", 0.0489, 0.7867, 0.4111], ["F", "2i", 0.2375, 0.6549, 0.2604], ["F", "2i", 0.2823, 0.9083, 0.435], ["F", "2i", 0.4159, 0.1279, 0.7163], ["F", "2i", 0.4585, 0.0117, 0.1634], ["F", "2i", 0.5088, 0.2536, 0.9632]], "relaxed_in": "r²SCAN+rVV10", "starting_structure": "a measured one from the Crystallography Open Database"}, "ground_state": {"method": "r²SCAN+rVV10", "program": "dft", "energy_above_hull_meV_per_atom": 226}, "notes_on_the_results": {"notes": ["By their coarse meshes of k-points, the list's energies can be several meV off.", "Spins are parallel out to 2.31 Å, and opposed in all of the Ru–Ru pairs at 7.25 Å and in all at 7.55 Å. The spins form (010) layers 2.1 to 5.9 Å apart, two up and two down.", "This is the lowest state found from 17 collinear starts. The list's distances and energies, per Ru, are from rougher runs with fewer k-points, on the structure relaxed from parallel spins. With the two compared states relaxed and with the full k-points, this state lies 2.8 meV per Ru below parallel spins. The list leaves out further states, from 0.0 up.", "The ground state leaves out spin–orbit coupling, which is strong on Ru, and can change or remove the moments, and with them the order and any gap."]}}